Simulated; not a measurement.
{"formula": "TiRuSb", "space_group": "Pnma", "property": "orbital make-up of the electronic states", "method": {"name": "r²SCAN, with Löwdin's projections of the states", "program": "our DFT code", "known_error": "In our tests on 61 crystals, our DFT code and VASP agreed within 0.05 eV on a centre and 1 point on a share nine times in ten, but another choice of orbitals often changes a share by 10 to 60% of itself, and typically moves a centre by 0.1 eV, or by 0.3 for an early metal's d and 0.7 for a metal's p."}, "notes": ["Our DFT code projects the states on free atoms' orbitals, made orthogonal by Löwdin's method, and our own script averages over energy, so counts and shares are approximate.", "A shell's centre is the mean energy of the middle 80% of its filled states, over all its element's atoms, and its marks are the means around their 10% and 90% points. Its count includes its share of the bonds, so a formally empty shell has one too.", "Energies are from the Fermi level, and states are counted down to −12 eV, or −17 for Ti 3d, Sb 5s and Sb 5p. A shell may have gaps between its marks, so its centre is a mean and needn't be a level. Weight in a distant band can pull a mark far out, and the centre too.", "Densities of states are of both spins, and are converged to about 5%, except beside narrow peaks and in dips. Those at the Fermi level are averaged over about 0.1 eV, so beside a steep edge they take in its tail.", "The rest of the states lies in shells that aren't named, such as most elements' outer s, or in no orbital, as between the atoms. Most metals' empty p shells aren't projected on, so their neighbours' counts and shares take in part of that weight.", "These states are calculated without spin–orbit coupling, which would split Sb 5p."], "caution": "The crystal's structure or ground state is in some doubt; see the notes after the results.", "structure": {"cell": {"a": 6.659, "b": 4.165, "c": 7.67}, "sites": [["Ti", "4c", 0.0246, 0.25, 0.2317], ["Ru", "4c", 0.1225, 0.25, 0.5789], ["Sb", "4c", 0.2321, 0.25, 0.9066]], "relaxed_in": "r²SCAN", "starting_structure": "a guess, made by putting other elements into a known structure and scaling its cell"}, "values": {"filled_shells": {"Ti 3d": {"electrons_per_atom": 2.9, "centre_eV": -2.07, "lower_mark_eV": -5.1, "upper_mark_eV": -0.4}, "Ru 4d": {"electrons_per_atom": 7.6, "centre_eV": -2.69, "lower_mark_eV": -5.1, "upper_mark_eV": -1.0}, "Sb 5s": {"electrons_per_atom": 1.5, "centre_eV": -10.81, "lower_mark_eV": -11.5, "upper_mark_eV": -7.3}, "Sb 5p": {"electrons_per_atom": 3.5, "centre_eV": -4.37, "lower_mark_eV": -6.1, "upper_mark_eV": -1.7}}, "states_at_the_fermi_level_per_eV_per_atom": 0.66, "mean_states_per_eV_per_atom_in_ranges_from_the_fermi_level": {"−1.5 to 0 eV": 0.75, "−0.3 to 0 eV": 0.47, "0 to 0.3 eV": 0.72, "0 to 1.5 eV": 1.15}, "shares_at_the_fermi_level_percent": {"Ti 3d": 45, "Ru 4d": 38, "Sb 5p": 10, "Sb 5s": 1, "the rest": 6}, "states_at_the_fermi_level_per_eV_per_atom_of_its_element": {"Ti 3d": 0.89, "Ru 4d": 0.75, "Sb 5s": 0.011, "Sb 5p": 0.2}}, "ground_state": {"method": "r²SCAN", "program": "our DFT code", "energy_above_hull_meV_per_atom": 179, "magnetic_order": "none"}, "notes_on_the_results": {"notes": ["Within 1.5 eV of the Fermi level the density of states, per eV and atom and averaged over about 0.1 eV, is highest (1.94) at +1.00 eV. Within 1.5 eV of the Fermi level it is lowest (0.34) at −0.70 eV.", "The remaining notes are on the crystal's structure and ground state.", "Another structure of this formula, one from the Materials Project in space group F-43m, lies 87 meV per atom below the crystal."]}, "run_times": {"this_property": ["Our DFT code, r²SCAN single point with density of states (12 atoms, 270 k-points, 1,440-point k-mesh for the density of states): 38 s on 16 vCPUs (AMD EPYC)."]}}